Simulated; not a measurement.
{"formula": "Tl2MgTe2", "space_group": "Ibam", "property": "electric field gradients and quadrupole couplings", "method": {"name": "r²SCAN+rVV10", "program": "dft", "known_error": "In our tests on 74 crystals, 83 quadrupole couplings of various elements lay typically 10% from the measured ones, and within 25% four times in five, though small ones can be far off."}, "notes": ["The gradients are for atoms at rest. Vzz is the tensor's principal value of largest size. A coupling is the size of eQVzz/h, for the isotope's tabulated quadrupole moment Q (Stone, IAEA, INDC(NDS)-0833, 2021).", "Spin–orbit coupling is left out, which can move the gradients at and beside Tl and Te. In our tests it moved some heavy elements' by next to nothing, and Bi's in Bi₂Se₃ by over half.", "We haven't compared a gradient at Tl with measurement, so the known error doesn't cover it.", "The remaining notes are on the crystal's structure and ground state.", "The gap in r²SCAN+rVV10 is typically 20 to 30% too narrow, by our tests.", "With spin–orbit coupling a gap in r²SCAN+rVV10 is usually too narrow, so it needn't be nearer the real one than the gap without."], "caution": "Some of these results are doubtful; see the notes after them.", "structure": {"cell": {"a": 7.181, "b": 13.88, "c": 6.901}, "sites": [["Tl", "8j", 0.1719, 0.3565, 0], ["Mg", "4a", 0, 0, 0.25], ["Te", "8j", 0.2117, 0.1156, 0]], "relaxed_in": "r²SCAN+rVV10", "starting_structure": "a calculated one from the Alexandria database"}, "values": {"sites": {"Tl": {"Vzz_1e21_V_per_m2": 8.25, "asymmetry": 0.41}, "Mg": {"Vzz_1e21_V_per_m2": -0.27, "asymmetry": 0.84, "Vzz_axis": "along c", "isotope": "25Mg", "quadrupole_coupling_size_MHz": 1.3, "highest_NQR_line_MHz": 0.354}, "Te": {"Vzz_1e21_V_per_m2": -6.94, "asymmetry": 0.74}}}, "ground_state": {"method": "r²SCAN+rVV10", "program": "dft", "energy_above_hull_meV_per_atom": 49, "magnetic_order": "none"}, "notes_on_the_results": {"notes": ["Where the asymmetry is near 1, Vzz's sign and axis say little."]}, "run_times": {"this_property": ["r²SCAN+rVV10 single point with electric field gradients (10 atoms, 128 k-points): 44 s on 4 vCPUs (Intel Xeon)."]}}